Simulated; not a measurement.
{"formula": "WO2F", "space_group": "C2/c", "property": "electric field gradients and quadrupole couplings", "method": {"name": "r²SCAN+U (U = 3 eV on W)", "program": "dft", "known_error": "In our tests on 74 crystals, none a known magnet or with a U, 83 quadrupole couplings lay typically 10% from the measured ones, but small ones can be far off, and in four salts with nearly degenerate d orbitals Fe's Mössbauer splittings were mostly 1.6 to 3 times too large."}, "notes": ["The gradients are for atoms at rest. Vzz is the tensor's principal value of largest size. A coupling is the size of eQVzz/h, for the isotope's tabulated quadrupole moment Q (Stone, IAEA, INDC(NDS)-0833, 2021).", "Spin–orbit coupling is left out, which can move the gradients at and beside W. In our tests it moved some heavy elements' by next to nothing, and Bi's in Bi₂Se₃ by over half.", "We haven't compared a gradient at W with measurement, so the known error doesn't cover it.", "The gradients are those of the magnetic state, whose order, uneven filling of the orbitals or slight distortion can give a site a gradient or an asymmetry that the structure's symmetry forbids. Where it makes a site's atoms differ, the largest is given. An NQR line leaves out the hyperfine field of that order, which would split it.", "The remaining notes are on the crystal's structure and ground state.", "The gap in r²SCAN+U may be too narrow, but a U on Mo or W can also open a gap in a crystal that is really a metal.", "The magnetic orders were compared without spin–orbit coupling, which is strong on W, and can change which is lowest.", "r²SCAN+U can choose the wrong magnetic order, or give one to a crystal that really has none.", "A U can give moments to a compound with one d electron that really has none, as it does the metal SrVO₃, and VO₂, whose ions really pair."], "caution": "The crystal's structure or ground state is in some doubt; see the notes after the results.", "structure": {"cell": {"a": 9.743, "b": 5.394, "c": 5.4, "beta": 123.5}, "sites": [["W", "4c", 0.25, 0.25, 0], ["O", "8f", 0.2427, 0.0094, 0.7514], ["F", "4e", 0, 0.7282, 0.25]], "relaxed_in": "r²SCAN+U (U = 3 eV on W)", "starting_structure": "a calculated one from the Materials Project"}, "values": {"sites": {"W": {"Vzz_1e21_V_per_m2": 55.8, "asymmetry": 0.67}, "O": {"Vzz_1e21_V_per_m2": -2.91, "asymmetry": 0.46, "Vzz_axis": "at 90° to its shortest bond (to W)", "isotope": "17O", "quadrupole_coupling_size_MHz": 1.8, "highest_NQR_line_MHz": 0.521}, "F": {"Vzz_1e21_V_per_m2": 16.2, "asymmetry": 0.01}}}, "ground_state": {"method": "r²SCAN+U", "program": "dft", "energy_above_hull_meV_per_atom": 60, "magnetic_order": "antiferromagnetic"}, "notes_on_the_results": {"notes": ["By Löwdin's projections, O's p orbital along the axis of Vzz holds 1.68 electrons, and the two across it 1.62 each on average. These counts move charge from anions to cations, so they compare only between sites with like neighbours, and to about 0.03 electron. In our tests an imbalance of under 0.2 electron followed the gradient poorly.", "The remaining notes are on the crystal's structure and ground state.", "The crystal lies 60 meV per atom above another structure of this formula, one from the Materials Project in space group Imm2.", "The lowest calculated mixture of competing phases rests on the fitted energy of W, with which that metal's compounds are usually off by 0.1 eV for each of its atoms, and seldom by over 0.3. Alloys and other metal-rich compounds of W are left out in r²SCAN+U, and one of them might lower the mixture.", "The electrons with a U may settle in several states, and this is the lowest that a search found in this cell."]}, "run_times": {"this_property": ["r²SCAN+U single point with electric field gradients (16 atoms, 150 k-points, spin-polarised): 16 s on 16 vCPUs (AMD EPYC).", "r²SCAN+U single point (16 atoms, 150 k-points, spin-polarised): 18 s on 16 vCPUs (AMD EPYC).", "Together these used 9.1 vCPU-minutes."]}}